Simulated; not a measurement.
{"formula": "CaRuO4", "space_group": "Pbcn", "property": "orbital make-up of the electronic states", "method": {"name": "r²SCAN, with Löwdin's projections of the states", "program": "our DFT code", "known_error": "In our tests on 61 crystals, our DFT code and VASP agreed within 0.05 eV on a centre and 1 point on a share nine times in ten, but another choice of orbitals often changes a share by 10 to 60% of itself, and typically moves a centre by 0.1 eV, or by 0.3 for an early metal's d and 0.7 for a metal's p."}, "notes": ["Our DFT code projects the states on free atoms' orbitals, made orthogonal by Löwdin's method, and our own script averages over energy, so counts and shares are approximate.", "A shell's centre is the mean energy of the middle 80% of its filled states, over all its element's atoms, and its marks are the means around their 10% and 90% points. Its count includes its share of the bonds, so a formally empty shell has one too.", "What a shell has below the lowest energy that is counted, as in the 2s bands of N, O and F, is left out, so its count can be short.", "Energies are from the valence-band top, and states are counted down to −12 eV. A shell may have gaps between its marks, so its centre is a mean and needn't be a level. Weight in a distant band can pull a mark far out, and the centre too.", "The shares of the highest filled and the lowest empty state are means over any states that are degenerate with them. Those within 0.3 eV can differ, since a flatter band nearby can outweigh that state.", "The rest of the states lies in shells that aren't named, such as most elements' outer s, or in no orbital, as between the atoms. Most metals' empty p shells aren't projected on, so their neighbours' counts and shares take in part of that weight.", "The empty d shell of Ca is projected on for the shares, and not for the counts.", "The d shell of Ca is wide enough to take in part of the neighbours' states, so its weight in the filled states can be too high.", "The remaining notes are on the crystal's structure and ground state.", "r²SCAN can choose the wrong magnetic order, or give one to a crystal that really has none."], "caution": "The crystal's structure or ground state is in some doubt; see the notes after the results.", "structure": {"cell": {"a": 5.239, "b": 12.071, "c": 4.989}, "sites": [["Ca", "4c", 0, 0.1454, 0.25], ["Ru", "4c", 0, 0.4151, 0.25], ["O", "8d", 0.2172, 0.4659, 0.514], ["O", "8d", 0.1938, 0.3124, 0.0898]], "relaxed_in": "r²SCAN", "starting_structure": "a calculated one from the Open Quantum Materials Database"}, "values": {"filled_shells": {"Ru 4d": {"electrons_per_atom": 5.4, "centre_eV": -5.26, "lower_mark_eV": -6.9, "upper_mark_eV": -0.8}, "O 2p": {"electrons_per_atom": 4.9, "centre_eV": -3.45, "lower_mark_eV": -6.3, "upper_mark_eV": -1.5}}, "shares_within_0.3_eV_of_the_valence_band_top_percent": {"O 2p": 58, "Ru 4d": 38, "Ca 3d": 2, "the rest": 2}, "shares_within_0.3_eV_of_the_conduction_band_bottom_percent": {"Ru 4d": 50, "O 2p": 44, "Ca 3d": 2, "the rest": 4}, "shares_of_the_highest_filled_state_percent": {"O 2p": 62, "Ru 4d": 36, "the rest": 2}, "shares_of_the_lowest_empty_state_percent": {"O 2p": 48, "Ru 4d": 46, "Ca 3d": 1, "the rest": 4}}, "ground_state": {"method": "r²SCAN", "program": "our DFT code", "energy_above_hull_meV_per_atom": 3, "magnetic_order": "antiferromagnetic"}, "notes_on_the_results": {"notes": ["The remaining notes are on the crystal's structure and ground state.", "Without a U, the gap in r²SCAN of a compound with moments on an open d shell can be several times too narrow.", "The ground state leaves out spin–orbit coupling, which is strong on Ru, and can change or remove the moments, and with them the order and any gap."]}, "run_times": {"this_property": ["Our DFT code, r²SCAN single point with density of states, 2 runs (24 atoms, 108 k-points, 605-point k-mesh for the density of states, spin-polarised): 99 s to 1.7 min each on 16 vCPUs (AMD EPYC).", "Of these, the runs added for the analysis of the shells (methods run: r²SCAN) used 26 vCPU-minutes.", "Of these, the runs added for the analysis of the band edges (methods run: r²SCAN) used 27 vCPU-minutes.", "A calculation may also rest on runs that weren't added for it."]}}